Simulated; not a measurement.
{"formula": "C7H8O2S", "space_group": "P2_1/c", "property": "pair of antisites", "of": {"defect": "O and S on each other's sites", "charge": 0}, "method": {"name": "r²SCAN+rVV10 supercell, relaxed in a fixed cell", "program": "dft", "known_error": "It wasn't checked against measurement; in our tests larger cells changed it by up to 0.52 eV, and may change it by more where the two atoms aren't neighbours or leave their sites."}, "notes": ["Only the neutral defect was calculated, though in a crystal with a gap a charged one may cost less.", "An element's sites are numbered in the order in which the structure lists them.", "The remaining notes are on the crystal's structure and ground state.", "In a crystal of molecules, the gap in r²SCAN+rVV10 was typically 35 to 45% narrower than by G₀W₀ in our tests."], "values": {"energy_to_exchange_two_nearby_atoms_eV": null}, "structure": {"cell": {"a": 7.989, "b": 8.964, "c": 10.316, "beta": 111.83}, "sites": [["C", "4e", 0.0305, 0.238, 0.1234], ["C", "4e", 0.291, 0.6344, 0.7587], ["C", "4e", 0.3089, 0.7489, 0.8543], ["C", "4e", 0.3822, 0.1838, 0.5196], ["C", "4e", 0.3981, 0.069, 0.614], ["C", "4e", 0.4388, 0.5441, 0.7756], ["C", "4e", 0.4706, 0.7255, 0.4654], ["H", "4e", 0.0783, 0.1697, 0.6965], ["H", "4e", 0.0345, 0.72, 0.9828], ["H", "4e", 0.1401, 0.1625, 0.1292], ["H", "4e", 0.1642, 0.6168, 0.6721], ["H", "4e", 0.2546, 0.2031, 0.4349], ["H", "4e", 0.2824, -0.0011, 0.6017], ["H", "4e", 0.427, 0.0451, 0.2017], ["H", "4e", 0.4816, 0.6348, 0.5373], ["O", "4e", 0.04, 0.599, 0.1815], ["O", "4e", 0.1842, 0.5066, 0.4249], ["S", "4e", 0.1234, 0.6317, 0.3296]], "relaxed_in": "r²SCAN+rVV10", "starting_structure": "a measured one from the Crystallography Open Database"}, "ground_state": {"method": "r²SCAN+rVV10", "program": "dft", "energy_above_hull_meV_per_atom": 194, "magnetic_order": "none"}, "notes_on_the_results": {"notes": ["Its energy isn't settled. Of the 78 atoms over 5.1 Å away, it moves 4 by more than the 0.5 Å that is allowed. The largest such move is H's 0.78 Å, so the supercell may be too small for it, or the crystal unstable. In a supercell of 144 atoms that repeats every 10.4 Å, the calculation gave 6.14 eV for the exchange of O2–S (1.45 Å). A lone swap's energy in this crystal may be very different, so nothing here counts as a value. A learned potential (PET-OMat) gave DFT its first guess.", "The remaining notes are on the crystal's structure and ground state.", "Its volume ends 8% smaller than in the measured structure from which it began. The calculation leaves out thermal and zero-point expansion."]}, "run_times": {"this_property": ["Choice of a supercell: 2 s on 16 vCPUs (Intel Xeon).", "The learned potential PET-OMat, relaxations of a supercell with an antisite pair (144 atoms, 2 defect positions): 6.0 min on 16 vCPUs (Intel Xeon).", "r²SCAN+rVV10 relaxation in a fixed cell, 2 runs (144 atoms, 9 k-points): 45 s (9 steps) and 60 s (8 steps) on 16 vCPUs (AMD EPYC).", "r²SCAN+rVV10 single point, 5 runs: from 9 s (72 atoms, 18 k-points) to 37 s (144 atoms, 9 k-points, spin-polarised) on 16 vCPUs, summing to 2.2 min.", "Together these used 2.7 vCPU-hours.", "Its runs, timed or not, include those on the perfect crystal."]}}